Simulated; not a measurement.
{"formula": "Ni3AlSi2", "space_group": "P-3m1", "property": "plasma frequency and Fermi velocity", "method": {"name": "r²SCAN", "program": "The DFT code and BoltzTraP2 26.3.1", "known_error": "In our tests on 28 metals, its plasma frequencies missed the measured ones by 13% in the median and were mostly too high, most of all in the magnets Fe and FeSn, at 1.7 and 2.6 times the measured."}, "notes": ["BoltzTraP2 interpolated the bands from 885 irreducible k-points. The sums over the Fermi surface are at 300 K, without spin–orbit coupling. The plasma frequency is Drude's, unscreened. All electrons are taken to have one mean free path λ, which isn't calculated. Correlations that make electrons heavier are left out."], "structure": {"cell": {"a": 3.964, "c": 4.887}, "sites": [["Ni", "1a", 0, 0, 0], ["Ni", "2d", "1/3", "2/3", 0.3023], ["Al", "1b", 0, 0, 0.5], ["Si", "2d", "1/3", "2/3", 0.8156]], "relaxed_in": "r²SCAN", "starting_structure": "a calculated one from the Alexandria database"}, "values": {"plasma_frequency_eV": 6.12, "rms_fermi_velocity_1e5_m_per_s": 8.4, "resistivity_times_mean_free_path_1e-16_ohm_m2": 11.1, "lowest_plasma_frequency_eV": 5.73, "highest_plasma_frequency_eV": 6.31, "resistivity_times_mean_free_path_along_best_axis_1e-16_ohm_m2": 10.6, "resistivity_times_mean_free_path_along_worst_axis_1e-16_ohm_m2": 12.5}, "ground_state": {"method": "r²SCAN", "program": "dft", "energy_above_hull_meV_per_atom": 88, "magnetic_order": "none"}, "notes_on_the_results": {"notes": ["The plasma frequency is 6.31 eV in the ab plane and 5.73 along c, with a root mean square of 6.12. On their own k-mesh, these sums have 0.23 states per eV and atom at the Fermi level.", "The resistivity times λ is 10.6 × 10⁻¹⁶ Ω m² in the ab plane and 12.5 along c, with a harmonic mean of 11.1."]}, "run_times": {"this_property": ["r²SCAN single point with band energies, 4 runs (6 atoms, 800 k-points): from 13 s (bands at 131 k-points) to 19 s (bands at 320 k-points) on 4 vCPUs (AMD EPYC), summing to 61 s.", "r²SCAN single point with band energies (6 atoms, 800 k-points, bands at 885 k-points): 10 s on 16 vCPUs (AMD EPYC).", "BoltzTraP2, band interpolation and Boltzmann transport, 3 runs (6 atoms, 4 bands): from 8 s (131 irreducible k-points) to 11 s (885 irreducible k-points) on 4 vCPUs (AMD EPYC), summing to 29 s.", "Together these used 8.7 vCPU-minutes."]}}